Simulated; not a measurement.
{"formula": "NbNiAs", "space_group": "Pnma", "property": "surface energy and work function", "of": {"face": "(1 0 0)", "termination": "Nb, with Ni at 0.91 Å beneath it as cut"}, "method": {"name": "r²SCAN on a slab", "program": "dft", "known_error": "In our r²SCAN tests, work functions were 0.2 eV too low on average and up to 0.7 (37 faces of 16 crystals), and five elements' mean surface energies within 21% of measurement; compounds' are untested."}, "notes": ["The slab has no spin, so any moment that Ni would take up at the face is left out.", "The surface stress is rough: in our test on one face of a metal, it went from 0.8 to 1.9 N/m with the mesh and the thickness.", "The cut breaks 22.3 Nb–Ni (2.83 to 2.88 Å), 14.9 Nb–As (2.70 Å), 14.9 Nb–Nb (3.02 to 3.40 Å) and 7.4 Ni–As (2.36 Å) bonds per nm², for the two new faces together.", "The slab is bare and stoichiometric. A learned potential (PET-OMat) chose its cut and starting positions, from which r²SCAN relaxed it. A reconstruction may have been missed, and no other thickness was tried."], "caution": "Some of these results are doubtful; see the notes after them.", "structure": {"cell": {"a": 6.315, "b": 3.699, "c": 7.259}, "sites": [["Nb", "4c", 0.0166, 0.25, 0.1636], ["Ni", "4c", 0.1613, 0.25, 0.5749], ["As", "4c", 0.2902, 0.25, 0.8813]], "relaxed_in": "r²SCAN", "starting_structure": "a calculated one from the Materials Project", "slab": {"atoms": 48, "thickness_A": 12.6, "surface_cell": {"a": 7.26, "b": 7.4, "gamma": 90.0}}}, "values": {"surface_energy_J_per_m2": 1.76, "work_function_eV": 3.97, "tensile_surface_stress_averaged_over_directions_N_per_m": -0.1, "outer_atoms_move_out_from_slab_middle_A": {"Nb": -0.64}}, "ground_state": {"method": "r²SCAN", "program": "dft", "energy_above_hull_meV_per_atom": 0, "magnetic_order": "none"}, "notes_on_the_results": {"notes": ["Relaxing doubles the face's cell.", "It moves As atoms by up to 1.6 Å, so the values are of a face that has rearranged, and may no longer end as it was cut."]}, "run_times": {"this_property": ["The learned potential PET-OMat, first guess at the structure, which DFT may not use (12 atoms): 13 s on 4 vCPUs (AMD EPYC).", "The learned potential PET-OMat, screening and relaxations of candidate slabs, 3 runs (at most 112 atoms): from 63 s (1 face) to 4.2 min (14 faces) on 16 vCPUs (AMD EPYC), summing to 6.5 min.", "r²SCAN relaxation in a fixed cell, 3 runs (cell with vacuum): from 41 s (24 atoms, 60 k-points, 5 steps) to 1.8 min (60 atoms, 20 k-points, 6 steps) on 16 vCPUs (AMD EPYC), summing to 3.9 min.", "r²SCAN single point (60 atoms, 48 k-points, cell with vacuum): 5 s on one H100 GPU.", "r²SCAN single point, 5 runs: from 18 s (12 atoms, 1,215 k-points) to 72 s (48 atoms, 64 k-points, cell with vacuum) on 16 vCPUs, summing to 3.3 min.", "Together these used 3.6 vCPU-hours and 5 s of an H100.", "These runs were for 3 cuts of its faces together."]}}